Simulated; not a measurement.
{"formula": "Tl2ScP2S7", "space_group": "C2", "property": "electric field gradients and quadrupole couplings", "method": {"name": "r²SCAN+rVV10", "program": "dft", "known_error": "In our tests on 74 crystals, 83 quadrupole couplings of various elements lay typically 10% from the measured ones, and within 25% four times in five, though small ones can be far off."}, "notes": ["The gradients are for atoms at rest. Vzz is the tensor's principal value of largest size. A coupling is the size of eQVzz/h, for the isotope's tabulated quadrupole moment Q (Stone, IAEA, INDC(NDS)-0833, 2021). A site's number counts its element's sites in the structure's order.", "Spin–orbit coupling is left out, which can move the gradients at and beside Tl. In our tests it moved some heavy elements' by next to nothing, and Bi's in Bi₂Se₃ by over half.", "We haven't compared a gradient at Tl1 and Tl2 with measurement, so the known error doesn't cover it.", "The remaining notes are on the crystal's structure and ground state.", "The gap in r²SCAN+rVV10 is typically 20 to 30% too narrow, by our tests."], "caution": "Some of these results are doubtful; see the notes after them.", "structure": {"cell": {"a": 20.659, "b": 6.536, "c": 9.1, "beta": 110.01}, "sites": [["Tl", "4c", 0.0123, 0, 0.2608], ["Tl", "4c", 0.1877, 0.4974, 0.3202], ["Sc", "4c", 0.1626, 0.5213, 0.8432], ["P", "4c", 0.0519, 0.4989, 0.4885], ["P", "4c", 0.1682, 0.9867, 0.0497], ["S", "4c", 0.0339, 0.4928, 0.2592], ["S", "4c", 0.1003, 0.7539, 0.6016], ["S", "4c", 0.1038, 0.2576, 0.614], ["S", "4c", 0.1034, 0.7415, 0.0124], ["S", "4c", 0.1099, 0.2464, 0.9993], ["S", "4c", 0.2265, 0.9337, 0.9108], ["S", "4c", 0.2364, 0.9937, 0.2727]], "relaxed_in": "r²SCAN+rVV10", "starting_structure": "a guess, made by putting other elements into another crystal's structure, and relaxing or resizing it with learned potentials"}, "values": {"sites": {"Tl1": {"Vzz_1e21_V_per_m2": -9.47, "asymmetry": 0.95}, "Tl2": {"Vzz_1e21_V_per_m2": -11.7, "asymmetry": 0.3}, "Sc": {"Vzz_1e21_V_per_m2": -2.4, "asymmetry": 0.42, "Vzz_axis": "at 37° to its shortest bond (to S)", "isotope": "45Sc", "quadrupole_coupling_size_MHz": 12.8, "highest_NQR_line_MHz": 2.69}, "P1": {"Vzz_1e21_V_per_m2": -1.03, "asymmetry": 0.99}, "P2": {"Vzz_1e21_V_per_m2": 1.04, "asymmetry": 0.11}, "S1": {"Vzz_1e21_V_per_m2": 16.1, "asymmetry": 0.16, "isotope": "33S", "quadrupole_coupling_size_MHz": 26.9, "highest_NQR_line_MHz": 13.5}, "S2": {"Vzz_1e21_V_per_m2": 16.1, "asymmetry": 0.1, "isotope": "33S", "quadrupole_coupling_size_MHz": 27.1, "highest_NQR_line_MHz": 13.6}, "S3": {"Vzz_1e21_V_per_m2": 16.2, "asymmetry": 0.2, "isotope": "33S", "quadrupole_coupling_size_MHz": 27.2, "highest_NQR_line_MHz": 13.7}, "S4": {"Vzz_1e21_V_per_m2": 16.6, "asymmetry": 0.1, "isotope": "33S", "quadrupole_coupling_size_MHz": 27.9, "highest_NQR_line_MHz": 14.0}, "S5": {"Vzz_1e21_V_per_m2": 17.5, "asymmetry": 0.21, "isotope": "33S", "quadrupole_coupling_size_MHz": 29.4, "highest_NQR_line_MHz": 14.8}, "S6": {"Vzz_1e21_V_per_m2": 16.4, "asymmetry": 0.27, "isotope": "33S", "quadrupole_coupling_size_MHz": 27.5, "highest_NQR_line_MHz": 13.9}, "S7": {"Vzz_1e21_V_per_m2": 16.8, "asymmetry": 0.3, "isotope": "33S", "quadrupole_coupling_size_MHz": 28.2, "highest_NQR_line_MHz": 14.3}}}, "ground_state": {"method": "r²SCAN+rVV10", "program": "dft", "energy_above_hull_meV_per_atom": 0, "magnetic_order": "none"}, "notes_on_the_results": {"notes": ["Where the asymmetry is near 1, Vzz's sign and axis say little."]}, "run_times": {"this_property": ["r²SCAN+rVV10 single point with electric field gradients (24 atoms, 64 k-points): 23 s on 16 vCPUs (Intel Xeon)."]}}